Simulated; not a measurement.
{"formula": "NaCa2PuF8", "space_group": "I4/mmm", "property": "magnetic ground state among collinear orders", "method": {"name": "r²SCAN", "program": "dft", "known_error": "On compounds of Ce, Yb and the actinides in our tests, it told rightly whether a magnet has a net moment or is an antiferromagnet in 29 of 41, and gave moments to 30 of 43 that have no magnetic order."}, "notes": ["The moments are spins alone, and a site's is that within a sphere whose radius is about 0.4 of its atom's shortest bond.", "The values with spin–orbit coupling rest on a further run, with no atom moved and the spins started along c. All the others leave it out. A small change in an actinide's spin doesn't show that the coupling matters little.", "A partly filled 5f shell has several states in r²SCAN, and a calculation can end in one that is up to 0.1 eV per atom above the lowest, with another gap and another ranking of the magnetic orders.", "The moments on plutonium are the spins alone, without the orbital moment, which opposes the spin and is usually as large or larger. The real moments on plutonium, and their order, may be quite different, or they may vanish. With five 5f electrons plutonium's real moment is about 1 μB at most, and with six it is zero, so a larger spin here doesn't mean a larger real moment.", "r²SCAN puts the filled 5f levels of plutonium too high and the empty ones too low, so the real gap may be much wider than r²SCAN's, as it was by 1.5 to 2 eV in our tests of three dioxides.", "With spin–orbit coupling a gap in r²SCAN is usually too narrow, so it needn't be nearer the real one than the gap without."], "caution": "Some of these results are doubtful; see the notes after them.", "structure": {"cell": {"a": 5.491, "c": 11.049}, "sites": [["Na", "2a", 0, 0, 0], ["Ca", "4d", 0, 0.5, 0.25], ["Pu", "2b", 0, 0, 0.5], ["F", "16m", 0.2461, 0.2461, 0.3721]], "relaxed_in": "r²SCAN", "starting_structure": "a calculated one, made by putting other elements into a structure from the Materials Project or the Crystallography Open Database and relaxing it with the learned potential PET-OMat"}, "values": {"magnetic_order": "ferromagnetic", "kind_of_order_is_decided_in_this_method": false, "net_moment_μB_per_formula_unit": 5.0, "magnetisation_T": 0.35, "site_moments_μB": {"Pu": 4.45}, "with_spin_orbit": {"sizes_of_spin_moments_μB": {"Pu": 4.3}, "net_spin_moment_μB_per_formula_unit": 4.85}, "without_it_on_the_same_k_points": {"sizes_of_spin_moments_μB": {"Pu": 4.45}, "net_spin_moment_μB_per_formula_unit": 5.0}, "list_of_orders": [{"order": "spins opposed in all of the Pu–Pu pairs at 5.49 Å and all at 6.74 Å", "energy_meV_per_magnetic_atom": -0.1}, {"order": "parallel spins", "energy_meV_per_magnetic_atom": 0}, {"order": "spins opposed in all of the Pu–Pu pairs at 5.49 Å and none at 6.74 Å", "energy_meV_per_magnetic_atom": 0.1}, {"order": "spins opposed in none of the Pu–Pu pairs at 5.49 Å and all at 6.74 Å", "energy_meV_per_magnetic_atom": 0.3}]}, "ground_state": {"method": "r²SCAN", "program": "dft", "energy_above_hull_meV_per_atom": 5}, "notes_on_the_results": {"notes": ["By their coarse meshes of k-points, the list's energies can be several meV off.", "The runs in the list of orders may have filled the orbitals otherwise than the ground state, in which case their energies don't measure only the coupling of its spins.", "The lowest orders that were compared lie within 1 meV per magnetic atom of each other, so in this method the crystal would order only below about 10 K, if at all, unless other pairs of spins couple more strongly.", "The magnetic order is undecided, since the lowest states are too close to rank with confidence. One of them has opposed spins and no net moment, and the values are for another.", "This is the lowest state found from ten collinear starts. The list's distances and energies, per Pu, are from rougher runs with fewer k-points, on one structure close to the final one. With the two compared states relaxed and with the full k-points, the best other state lies 0.1 meV per Pu higher.", "Parallel spins gain 237 meV per Pu on leaving the crystal's symmetry, under which the electrons share a degenerate level's orbitals equally. That comes from filling some of those orbitals rather than others, together with the distortion, and mostly from the filling if the atoms hardly move.", "Spin–orbit coupling, which the search of orders leaves out, splits an f shell's levels by itself, so the real crystal may gain nothing by distorting.", "A distortion to a lower symmetry strains the crystal by up to 0.5% and shifts atoms by up to 0.03 Å, which is averaged out in the structure that is given. Before that averaging, Pu has 8 F (4 at 2.35 and 4 at 2.40 Å).", "A run with spin–orbit coupling can settle in several states, so it was started both afresh and from the saved density of a run without the coupling. The start from the density gives the values with the coupling, since it ended 172 meV per Pu atom below the fresh start, which had a gap of 0.14 eV. These starts can't rule out a still lower state. Each run that read the density was on the DFT code, and its time includes a repeat of the run that saved it."]}}